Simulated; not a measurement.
{"formula": "C18H28N2O9", "space_group": "C2", "property": "relaxed structure and formation energy", "method": {"name": "r²SCAN+rVV10", "program": "dft", "known_error": "On molecular and organic crystals with hydrogen in our tests, none with a Hubbard U, it put 14 formation energies 0.1 eV per atom below their measured enthalpies, and made volumes 5% too small, on average. Its competing phases and elements may have used any of our builds. Put on one zero, their energies agreed within 0.13 meV per atom in nine of ten, but about one magnetic run in fifty ended in another state."}, "notes": ["The hull is built from a list of measured and predicted phases of these elements, in the same method. Most of those were relaxed by a learned potential and then loosely by DFT, which in a few left the potential's cell as it was.", "The formation energy leaves out zero-point energy, which matters with so much hydrogen, and in our tests those of compounds rich in N–H bonds lay 0.06 to 0.19 eV per atom below their measured enthalpies.", "The cohesive energy is relative to free atoms, and not to free molecules.", "An organic compound can lie far above the hull and still keep, since its bonds change only over high barriers.", "The groups are judged by their atoms' distances, and leave out bonds to metals.", "A label such as C1 counts that element's sites, in the structure's order.", "The formation energy is relative to graphite, H₂ molecules, O₂ molecules and N₂ molecules.", "Our list of phases has no other structure of this formula, so none was compared.", "In a crystal of molecules, the gap in r²SCAN+rVV10 was typically 35 to 45% narrower than by G₀W₀ in our tests."], "structure": {"cell": {"a": 9.983, "b": 7.096, "c": 13.832, "beta": 92.54}, "sites": [["C", "4c", 0.1153, 0, 0.3981], ["C", "4c", 0.1229, 0.652, 0.1385], ["C", "4c", 0.1181, 0.4484, 0.6441], ["C", "4c", 0.1524, 0.8469, 0.3426], ["C", "4c", 0.1551, 0.6011, 0.5881], ["C", "4c", 0.1736, 0.157, 0.742], ["C", "4c", 0.2114, 0.1281, 0.433], ["C", "4c", 0.2138, 0.3195, 0.6795], ["C", "4c", 0.2252, 0.1741, 0.8478], ["H", "4c", 0.0109, 0.0196, 0.4142], ["H", "4c", 0.0138, 0.4287, 0.6612], ["H", "4c", 0.0437, 0.0393, 0.046], ["H", "4c", 0.0643, 0.1466, 0.7416], ["H", "4c", 0.0763, 0.7484, 0.3159], ["H", "4c", 0.0844, 0.3882, 0.8769], ["H", "4c", 0.0798, 0.6999, 0.5609], ["H", "4c", 0.0989, 0.7611, 0.9134], ["H", "4c", 0.1789, 0.3179, 0.1614], ["H", "4c", 0.179, 0.064, 0.89], ["H", "4c", 0.1829, 0.2477, 0.4764], ["H", "4c", 0.2062, 0.3525, 0.9625], ["H", "4c", 0.2105, 0.0229, 0.7145], ["H", "4c", 0.2385, 0.4666, 0.8605], ["O", "2a", 0, 0.1252, 0], ["O", "4c", 0.0553, 0.7941, 0.1133], ["O", "4c", 0.0765, 0.4901, 0.1543], ["O", "4c", 0.1967, 0.743, 0.9325], ["O", "4c", 0.2468, 0.2135, 0.1613], ["N", "4c", 0.1852, 0.3566, 0.8891]], "relaxed_in": "r²SCAN+rVV10", "before_relaxation": {"source": "a measured one from the Crystallography Open Database", "space_group": "C2", "cell": {"a": 10.027, "b": 7.228, "c": 14.15, "beta": 92.78}, "sites": [["C", "4c", 0.1136, 0, 0.3984], ["C", "4c", 0.1222, 0.6655, 0.1395], ["C", "4c", 0.1225, 0.456, 0.6451], ["C", "4c", 0.1503, 0.8526, 0.3423], ["C", "4c", 0.1599, 0.6029, 0.5882], ["C", "4c", 0.175, 0.1709, 0.7423], ["C", "4c", 0.2079, 0.1246, 0.4336], ["C", "4c", 0.2166, 0.3297, 0.6802], ["C", "4c", 0.2251, 0.1869, 0.8463], ["H", "4c", 0.0227, 0.0153, 0.4128], ["H", "4c", 0.0316, 0.4422, 0.6599], ["H", "4c", 0.043, 0.0721, 0.043], ["H", "4c", 0.0763, 0.1637, 0.7396], ["H", "4c", 0.0847, 0.7669, 0.3192], ["H", "4c", 0.089, 0.3941, 0.8744], ["H", "4c", 0.0945, 0.6883, 0.5644], ["H", "4c", 0.121, 0.7711, 0.9171], ["H", "4c", 0.181, 0.3161, 0.157], ["H", "4c", 0.1823, 0.0859, 0.8825], ["H", "4c", 0.1823, 0.2245, 0.4724], ["H", "4c", 0.206, 0.3611, 0.9535], ["H", "4c", 0.209, 0.054, 0.7161], ["H", "4c", 0.239, 0.4531, 0.867], ["O", "2a", 0, 0.1382, 0], ["O", "4c", 0.0561, 0.804, 0.1137], ["O", "4c", 0.077, 0.5064, 0.156], ["O", "4c", 0.1988, 0.7553, 0.9335], ["O", "4c", 0.2414, 0.2225, 0.1578], ["N", "4c", 0.1846, 0.3665, 0.8871]]}}, "values": {"formation_energy_eV_per_atom": -0.359, "energy_above_hull_meV_per_atom": 223, "cohesive_energy_eV_per_atom": 4.56, "band_gap_eV": 4.51, "gap_is_direct": false, "least_direct_gap_eV": 4.56, "density_g_per_cm3": 1.41, "volume_Å3_per_atom": 8.59, "magnetic_order": "none", "covalent_groups_of_non_metals_per_formula_unit": {"C9H11NO2": 2, "H2O": 1, "H2O2": 2}, "dimensions_of_bonding": 0, "is_polar": true, "nearest_neighbours_Å": {"H–O": 0.97, "H–N": 1.03, "C–H": 1.08, "C–O": 1.25, "C–C": 1.39}, "neighbours": {"C1, C3, C4, C5 and C7": "1 H at 1.08 to 1.09 Å and 2 C at 1.39 to 1.40 Å (C–C–C 119 to 121°)", "C2": "2 O at 1.25 and 1.26 Å (126° apart) and 1 C at 1.53 Å", "C6": "2 H at 1.09 Å (107° apart) and 2 C at 1.51 and 1.53 Å (C–C–C 114°)", "C8": "3 C (2 at 1.40 and 1 at 1.51 Å)", "C9": "1 H at 1.09 Å, 1 N at 1.48 Å and 2 C at 1.53 Å", "H1, H2, H4, H5, H7, H10, H11 and H13": "1 C at 1.08 to 1.09 Å", "H3": "1 O at 0.97 Å, facing 1 O at 1.97 Å (O–H···O 151°)", "H6, H12 and H14": "1 N at 1.03 to 1.04 Å, facing 1 O at 1.78 to 1.88 Å (N–H···O 148 to 168°)", "H8 and H9": "1 O at 1.00 to 1.01 Å, facing 1 O at 1.58 to 1.59 Å (O–H···O 176 to 178°)", "O1": "2 H at 0.97 Å (102° apart)", "O2 and O3": "1 C at 1.25 to 1.26 Å", "O4 and O5": "1 H at 1.00 to 1.01 Å and 1 O at 1.45 Å", "N": "3 H (2 at 1.03 and 1 at 1.04 Å) and 1 C at 1.48 Å"}, "lowest_mixture_of_other_formulas": [{"formula": "H2O", "space_group": "R-3", "share_of_atoms": 0.368, "formation_energy_eV_per_atom": -1.067, "structure_is_from": "the Materials Project"}, {"formula": "C", "share_of_atoms": 0.298}, {"formula": "NH3·H2O", "space_group": "Pbca", "share_of_atoms": 0.246, "formation_energy_eV_per_atom": -0.675}, {"formula": "CH4", "space_group": "I-43m", "share_of_atoms": 0.088, "formation_energy_eV_per_atom": -0.258, "structure_is_from": "the Materials Project"}], "energy_above_that_mixture_meV_per_atom": 223}, "measured": ["Measured at 120 K: a = 10.027 Å, b = 7.228 Å, c = 14.150 Å and β = 92.78° (Prikhodchenko et al., CrystEngComm, 2011; COD 7205610). The relaxed volume is 4.4% smaller. In the measured cell, the relaxed fractional coordinates put every atom but H within 0.10 Å of its measured place, and every H within 0.24 Å. A measured place of H is often rough, above all where it was found with X-rays, which hardly see H and put it too near the atom that it is bonded to."], "notes_on_the_results": {"notes": ["DFT reaches this structure both by itself and after a learned potential has taken the relaxation's first steps. No distortion of lower symmetry was looked for, except any that an order of spins or orbitals brings, so the crystal may be unstable against one.", "The strongest bonds, judged by their lengths, form separate C₉H₁₁O₂N, H₂O₂ and H₂O groups, and the shortest contact between those is H–O at 1.58 Å. Between atoms other than H it is O–O at 2.59 Å.", "No moments survive from a start with parallel spins.", "The band gap is indirect, from the zone-boundary point k = (1, 0, −0.5) to a point near k = (0.33, 0, −0.33). The least direct gap lies at a point near k = (0.64, 0, −0.51). Here k is in the reciprocal axes of the conventional cell."]}, "run_times": {"relaxation_and_ground_state": ["The learned potential PET-MAD, first guess at the structure, which DFT may not use (57 atoms): 46 s on 4 vCPUs (AMD EPYC).", "r²SCAN+rVV10 single point, 2 runs (57 atoms, 24 k-points, spin-polarised): 17 to 18 s each on 16 vCPUs (AMD EPYC).", "r²SCAN+rVV10 relaxation, 3 runs (57 atoms): from 22 s (16 k-points, 11 steps) to 34 s (24 k-points, 13 steps) on 16 vCPUs (AMD EPYC), summing to 82 s.", "r²SCAN+rVV10 single point with band energies, 2 runs (57 atoms, 24 k-points): 22 s (bands at 34 k-points) and 23 s (bands at 51 k-points) on 16 vCPUs (AMD EPYC).", "Together these used 46 vCPU-minutes."]}}